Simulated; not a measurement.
{"formula": "C10H8N6Se2Zn", "space_group": "Cmce", "property": "orbital make-up of the electronic states", "method": {"name": "r²SCAN+rVV10, with Löwdin's projections of the states", "program": "our DFT code", "known_error": "In our tests on 61 crystals, our DFT code and VASP agreed within 0.05 eV on a centre and 1 point on a share nine times in ten, but another choice of orbitals often changes a share by 10 to 60% of itself, and typically moves a centre by 0.1 eV, or by 0.3 for an early metal's d and 0.7 for a metal's p."}, "notes": ["Our DFT code projects the states on free atoms' orbitals, made orthogonal by Löwdin's method, and our own script averages over energy, so counts and shares are approximate.", "A shell's centre is the mean energy of the middle 80% of its filled states, over all its element's atoms, and its marks are the means around their 10% and 90% points. Its count includes its share of the bonds, so a formally empty shell has one too.", "What a shell has below the lowest energy that is counted, as in the 2s bands of N, O and F, is left out, so its count can be short.", "In our tests against measurement (in arXiv:1505.05245 and arXiv:2007.11150), r²SCAN put the d states of Zn and Cd 1.6 to 3.2 eV too high.", "Energies are from the valence-band top, and states are counted down to −12 eV, or −17 for Zn 3d. A shell may have gaps between its marks, so its centre is a mean and needn't be a level. Weight in a distant band can pull a mark far out, and the centre too.", "The shares of the highest filled and the lowest empty state are means over any states that are degenerate with them. Those within 0.3 eV can differ, since a flatter band nearby can outweigh that state.", "The rest of the states lies in shells that aren't named, such as most elements' outer s, or in no orbital, as between the atoms. Most metals' empty p shells aren't projected on, so their neighbours' counts and shares take in part of that weight.", "These states are calculated without spin–orbit coupling, which would split Se 4p.", "The remaining notes are on the crystal's structure and ground state.", "The gap in r²SCAN+rVV10 is typically 20 to 30% too narrow, by our tests."], "structure": {"cell": {"a": 9.405, "b": 15.651, "c": 8.78}, "sites": [["Zn", "4a", 0, 0, 0], ["C", "8e", 0.25, 0.0254, 0.25], ["C", "8e", 0.25, 0.1962, 0.25], ["C", "8f", 0, 0.1194, 0.7293], ["C", "16g", 0.1728, 0.15, 0.1445], ["N", "8f", 0, 0.1021, 0.86], ["N", "16g", 0.1672, 0.0645, 0.1482], ["H", "8e", 0.25, 0.2654, 0.25], ["H", "8e", 0.25, 0.4563, 0.25], ["H", "16g", 0.1129, 0.1814, 0.0553], ["Se", "8f", 0, 0.1435, 0.5339]], "relaxed_in": "r²SCAN+rVV10", "starting_structure": "a measured one from the Crystallography Open Database"}, "values": {"filled_shells": {"Zn 3d": {"electrons_per_atom": 9.9, "centre_eV": -5.17, "lower_mark_eV": -6.4, "upper_mark_eV": -3.3}, "C 2p": {"electrons_per_atom": 2.3, "centre_eV": -5.23, "lower_mark_eV": -8.6, "upper_mark_eV": -2.4}, "N 2p": {"electrons_per_atom": 3.4, "centre_eV": -4.27, "lower_mark_eV": -7.7, "upper_mark_eV": -1.1}, "H 1s": {"electrons_per_atom": 0.6, "centre_eV": -6.34, "lower_mark_eV": -9.0, "upper_mark_eV": -3.4}, "Se 4p": {"electrons_per_atom": 4.3, "centre_eV": -1.24, "lower_mark_eV": -5.4, "upper_mark_eV": -0.1}}, "shares_within_0.3_eV_of_the_valence_band_top_percent": {"Se 4p": 74, "N 2p": 21, "C 2p": 3, "Zn 3d": 1, "the rest": 2}, "shares_within_0.3_eV_of_the_conduction_band_bottom_percent": {"C 2p": 60, "N 2p": 34, "Se 4p": 1, "the rest": 5}, "shares_of_the_highest_filled_state_percent": {"Se 4p": 72, "N 2p": 21, "C 2p": 2, "Zn 3d": 2, "the rest": 3}, "shares_of_the_lowest_empty_state_percent": {"C 2p": 60, "N 2p": 34, "the rest": 5}}, "ground_state": {"method": "r²SCAN+rVV10", "program": "our DFT code", "energy_above_hull_meV_per_atom": 270, "magnetic_order": "none"}, "notes_on_the_results": {"notes": ["The remaining notes are on the crystal's structure and ground state.", "Its volume ends 6% smaller and its cell's b ends 6% shorter than in the measured structure from which it began. The calculation leaves out thermal and zero-point expansion."]}, "run_times": {"this_property": ["Our DFT code, r²SCAN+rVV10 single point with density of states (54 atoms, 3×3×3 k-mesh, 7×7×7 k-mesh for the density of states): 78 s on 16 vCPUs (AMD EPYC)."]}}